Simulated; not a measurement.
{"property": "migration barrier of a dopant or an impurity", "host": "SnO2", "host_structure": "rutile", "guest": "Ta", "defect": "interstitial Ta", "charge": 5, "unpaired_electrons": 0, "choice_of_charge": "A rough first look in r²SCAN tried the charges +5, +4, +3 and +2, and set aside +2, for which it had no lowest form that held its carriers. This one was taken as the lowest of the rest over part of the gap. It needn't be the stable one at a given Fermi level.", "definition": "The highest point of the lowest path that was found on which the guest can travel without end in at least one direction, counted from the defect's lowest form (a form is a relaxed local minimum), at a fixed charge and spin. As for diffusion in equilibrium, the path needn't pass through that form, though a guest that starts there has to get out of it first. The guest may take a host atom's site while that atom stays beside it (within 3.3 Å for the lowest form, unless the path has a lower one, and about 4.7 Å on the way, or 0.3 Å more in the larger cell). It leaves out the energy to form the defect, and any trapping at others.", "method": "Plane-wave PAW DFT in our DFT code, on the host's r²SCAN lattice, with the supercell fixed and all atoms free. Forms were relaxed from many starts and joined by climbing-image elastic bands, in r²SCAN at 420 eV, in 72 sites with one mean-value k-point. The search then went on from its low forms and hops in 270 sites with one mean-value k-point. In all it took 88 relaxations and 61 bands in r²SCAN. r²SCAN's barrier is from single points on the deciding structures, at 520 eV with 2×2×2 k-points. HSE06's adds to each of those the change from r²SCAN to HSE06 in the 72-site cell, where both relaxed the forms and the bands. HSE06 had no search of its own. The barrier has no spin polarisation. Single points at 420 eV, with the searches' k-points, then tested the lowest form and the highest saddle against r²SCAN's triplet and, if that lay under 2.5 eV above, against a start with opposite spins. Warnings about magnetism can come from those. A charged cell has a uniform background, and no correction, which would nearly cancel in a barrier. There is no zero-point, thermal, spin–orbit or added dispersion term.", "known_errors": "Against measured barriers of interstitials, r²SCAN missed 13 in covalent semiconductors, mostly silicon, by 0.11 eV on average (at worst 0.75 too low); 5 of H, Li and He in TiO₂, SnO₂ and In₂O₃ by 0.42 eV on average (at worst 1.15 too low); and 10 loosely measured ones, most in nitrides, by 0.43 eV on average (at worst 1.15 too low). HSE06 did about as well. None was of a halogen or in HfO₂, ZrO₂ or Al₂O₃, and a measured barrier can include trapping or be along a harder direction. The search can miss a lower form or path. A second one, with other random starts and twice the effort, moved 3 of 97 barriers by over 0.1 eV. VASP, on the same structures, came within 0.02 eV of 18 r²SCAN barriers of closed-shell defects in hosts with a gap, on average, and 0.11 at worst.", "doubts": ["Some of these results are doubtful; see the notes after them."], "migration_barrier_eV": {"r2SCAN": 1.14, "HSE06": null}, "r2SCAN_barrier_is_for_travel": "along [1 0 0]", "why_null": {"HSE06": "In the smaller cell the highest point of its hop was an end that had to be held in place, so HSE06's change wasn't taken at a saddle. The lowest form slid away in the smaller cell, where HSE06's change is taken."}, "directions": {"about": "These are r²SCAN's as relaxed, and those by extent count from form A. Directions and planes are in the conventional cell, and stand for their equivalents, which together may span more dimensions than one path does. All but the lowest had a lighter search, and so are upper bounds.", "r2SCAN_barriers_by_extent_of_travel_eV": {"along [1 0 0]": 1.14, "within the (0 0 1) plane": 1.39, "in all three dimensions": 1.77}, "if_it_never_rests_on_a_host_site": {"r2SCAN_barrier_eV": 1.34, "from_a_form_whose_r2SCAN_energy_is_eV": 0.43, "which_is": "Ta between the sites. Nearest to the guest are 4 O at 1.85 to 2.00 Å and 2 O at 2.31 Å."}}, "path": {"about": "Structures and energies here are r²SCAN's as relaxed, before the final single points, and energies count from form A. A letter stands for all of a form's copies by symmetry, and a hop may be taken either way. Up to five of the lowest forms are listed, with those on the path. Other atoms than those named may lie well off their sites.", "forms": {"A": {"r2SCAN_energy_eV": 0.0, "is": "Ta on a site of Sn, with a displaced Sn atom 3.7 Å from it. Nearest to the guest are 6 O at 1.96 to 2.06 Å."}, "B": {"r2SCAN_energy_eV": 0.25, "is": "Ta 0.3 Å from a site of Sn, with a displaced Sn atom 3.1 Å from it. Nearest to the guest are 4 O at 1.87 to 1.99 Å and 2 O at 2.22 to 2.25 Å."}, "C": {"r2SCAN_energy_eV": 0.3, "is": "Ta 0.6 Å from a site of Sn, with a displaced Sn atom 2.9 Å from it. Nearest to the guest are 3 O at 1.84 to 1.88 Å and 2 O at 2.19 Å."}, "D": {"r2SCAN_energy_eV": 0.43, "is": "Ta between the sites. Nearest to the guest are 4 O at 1.85 to 2.00 Å and 2 O at 2.31 Å."}}, "hops": [{"hop": 1, "between": ["B", "A"], "largest_moves": "Sn by 1.7 Å and Sn by 1.6 Å", "r2SCAN_energies_along_it_eV": [0.25, 0.59, 1.06, 0.45, 0.15, 0.12, 0.07, 0.0]}, {"hop": 2, "between": ["C", "B"], "largest_moves": "Sn by 1.6 Å", "r2SCAN_energies_along_it_eV": [0.3, 0.59, 1.05, 0.59, 0.25]}, {"hop": 3, "between": ["D", "C"], "largest_moves": "Ta by 1.4 Å", "r2SCAN_energies_along_it_eV": [0.43, 0.73, 1.01, 0.79, 0.38, 0.3]}, {"hop": 4, "between": ["D", "D"], "largest_moves": "Sn by 1.7 Å, Sn by 1.7 Å and Ta by 1.0 Å", "r2SCAN_energies_along_it_eV": [0.43, 0.55, 0.82, 1.14, 0.86, 0.57, 0.43], "is_the_highest": true}], "a_sequence_of_hops_that_repeats": [1, 1, 2, 3, 4, 3, 2], "at_the_highest_saddle": "Nearest to the guest are 6 O at 1.94 to 2.01 Å."}, "r2SCAN_as_relaxed_by_sites_in_the_supercell_eV": {"72": 1.56, "270": 1.14}, "structures": {"about": "The cells are the host's r²SCAN ones. The atoms are those within 4.5 Å of the guest, in Å from it, as r²SCAN relaxed them. The saddle needn't lie beside the lowest form.", "space_group": "P4_2/mnm (136)", "conventional_cell_ang": [[4.76, 0.0, 0.0], [0.0, 4.76, 0.0], [0.0, 0.0, 3.2]], "supercell_ang": [[14.28, 0.0, 0.0], [0.0, 14.28, 0.0], [0.0, 0.0, 16.002]], "lowest_form": ["Ta 0.00 0.00 0.00", "O -0.91 -0.89 1.49", "O 0.91 0.89 1.49", "O 1.37 -1.46 -0.07", "O -1.37 1.46 -0.07", "O -1.04 -0.92 -1.53", "O 1.04 0.92 -1.53", "Sn 0.00 0.00 3.24", "O -1.42 -3.35 0.08", "O 1.42 3.36 0.08", "O -3.32 -1.54 0.00", "O 3.32 1.54 0.00", "Sn -1.85 -0.09 -3.17", "Sn 1.85 0.09 -3.17", "Sn 2.36 -2.38 1.63", "Sn -2.36 2.38 1.63", "Sn -2.40 -2.41 1.64", "Sn 2.40 2.41 1.64", "O 1.42 -1.44 3.19", "O -1.43 1.44 3.19", "Sn -2.38 -2.61 -1.50", "Sn 2.38 2.61 -1.50", "Sn 2.40 -2.58 -1.56", "Sn -2.40 2.58 -1.56", "O 1.32 -1.76 -3.17", "O -1.32 1.76 -3.17", "O -3.59 0.79 -1.73", "O 3.59 -0.79 -1.73", "O -3.77 0.88 1.58", "O 3.77 -0.88 1.58", "O 0.94 -3.84 1.60", "O -0.94 3.84 1.60", "O 0.92 -3.94 -1.57", "O -0.92 3.94 -1.57"], "highest_saddle": ["Ta 0.00 0.00 0.00", "O -1.61 1.07 0.00", "O 1.61 -1.08 0.00", "O 0.75 1.26 1.37", "O 0.75 1.26 -1.37", "O -0.75 -1.26 1.37", "O -0.75 -1.26 -1.37", "Sn 0.14 -2.92 0.00", "Sn -0.14 2.92 0.00", "Sn 2.64 -0.01 -1.68", "Sn 2.64 -0.01 1.68", "Sn -2.64 0.01 -1.68", "Sn -2.64 0.01 1.68", "O 3.29 0.93 0.00", "O -3.29 -0.93 0.00", "O 1.48 -0.88 -3.14", "O 1.48 -0.88 3.14", "O -1.48 0.88 -3.14", "O -1.48 0.88 3.14", "O 0.99 -3.32 -1.70", "O -0.99 3.32 -1.70", "O 0.99 -3.32 1.70", "O -0.99 3.32 1.70", "Sn 0.03 -2.35 -3.24", "Sn -0.03 2.35 -3.24", "Sn 0.03 -2.35 3.24", "Sn -0.03 2.35 3.24", "O 1.55 3.86 0.00", "O -1.55 -3.86 0.00", "O 3.93 -1.50 1.60", "O 3.93 -1.50 -1.60", "O -3.93 1.50 -1.60", "O -3.93 1.50 1.60"]}, "notes_on_the_results": {"doubts": ["r²SCAN's barrier changed by -0.42 eV from the smaller supercell to the larger, so it may not be converged in the cell's size.", "The lowest form's or the saddle's largest moves, in the smaller cell and then in HSE06, add up to over 0.8 Å, so HSE06's value is less sure."]}, "warnings_in_any_run_including_those_set_aside": {"cutoff_below_recommended": "The cutoff of 420 eV is below the recommended 500 eV.", "changed_orbitals": "An atom's p, d or f electrons moved to other orbitals or atoms between two SCF runs.", "lost_moment": "An atom or the cell lost its initial magnetic moment.", "changed_spin": "The magnetic moment of an atom or the cell changed by 0.0 Bohr magnetons between two SCF runs.", "neb_electronic_states": "The barrier may be based on energies from two different electronic states.", "neb_end_point": "The last end point has a residual force of 0.933 eV/Å, so the barrier from this end point is underestimated.", "barrier_in_doubt": "The path is highest at an end point, so it has no barrier, to the accuracy of force_tolerance.", "no_starting_moments": "The calculation may have missed a lower-energy magnetic state."}, "run_times": ["a first look at one charge, with several r²SCAN relaxations side by side, in our DFT code (73 atoms): 321 s on 16 vCPUs (AMD EPYC).", "a stretch of the search, which is many r²SCAN relaxations and elastic bands, in our DFT code, 3 runs (73 to 271 atoms): 3,526 to 6,418 s each on 16 vCPUs (AMD EPYC).", "r²SCAN single point, in our DFT code, 2 runs (73 atoms): 11 to 17 s each on 16 vCPUs (AMD EPYC).", "r²SCAN single point, at the higher cutoff and on the finer mesh, in our DFT code, 4 runs (271 atoms): 239 to 316 s each on 16 vCPUs (AMD EPYC).", "relaxations in r²SCAN and then in HSE06, in our DFT code (73 atoms): 67 s on 16 vCPUs (AMD EPYC).", "elastic bands in r²SCAN and then in HSE06, with their ends' relaxations, in our DFT code, 3 runs (73 atoms): 225 to 403 s each on 16 vCPUs (AMD EPYC).", "HSE06 single point, in our DFT code (73 atoms): 46 s on 16 vCPUs (AMD EPYC).", "r²SCAN single points that test a closed shell against spin-polarised states, in our DFT code, 3 runs (73 to 271 atoms): 26 to 680 s each on 16 vCPUs (AMD EPYC)."]}